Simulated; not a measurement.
{"formula": "Rb2Ag(CO3)2", "space_group": "C2/m", "property": "refractive index and optical absorption", "method": {"name": "r²SCAN by independent particles, moved to HSE06's gap, without excitons, local fields, phonons or spin–orbit coupling", "program": "dft", "known_error": "We have no test on magnets, and in our tests on 54 other crystals with direct gaps over 1.2 eV, it missed the refractive index measured below the gap by 3% on average."}, "notes": ["The onsets share the error of HSE06's gap. We have no test on such magnets, and in our tests on 44 magnetic insulators of 3d metals HSE06 missed the measured gap by 0.7 eV on average.", "The remaining notes are on the crystal's structure and ground state.", "r²SCAN can choose the wrong magnetic order, or give one to a crystal that really has none."], "caution": "Some of these results are doubtful; see the notes after them.", "structure": {"cell": {"a": 11.507, "b": 5.131, "c": 6.556, "beta": 114.81}, "sites": [["Rb", "4i", 0.1888, 0, 0.6918], ["Ag", "2a", 0, 0, 0], ["C", "4i", 0.4928, 0, 0.2204], ["O", "4i", 0.3733, 0, 0.1442], ["O", "8j", 0.0606, 0.2857, 0.2648]], "relaxed_in": "r²SCAN", "starting_structure": "a calculated one from the Alexandria database"}, "values": {"refractive_index_at_long_wavelengths": 2.28, "electronic_permittivity": 5.95, "refractive_index_at_589_nm": 1.62, "refractive_index_at_589_nm_by_polarisation": {"along b": 1.37, "along a": 1.63, "perpendicular to the ab plane": 1.87}, "birefringence_at_long_wavelengths": 1.908, "birefringence_at_589_nm": 0.497, "abbe_number": null, "onset_of_direct_absorption_at_1_per_μm_eV": 1.83, "onset_above_band_gap_eV": 0.01, "onset_of_direct_absorption_at_10_per_μm_eV": 1.83, "direct_absorption_at_589_nm_per_μm": 43, "efficiency_of_an_ideal_solar_cell_0.5_μm_thick_by_direct_absorption_percent": 25.5}, "ground_state": {"method": "r²SCAN", "program": "dft", "energy_above_hull_meV_per_atom": 0, "magnetic_order": "antiferromagnetic"}, "notes_on_the_results": {"notes": ["Every transition is moved up by 1.36 eV, which makes the least direct gap 1.83 eV, as in HSE06. That is also its band gap, to within 0.02 eV.", "The transition across r²SCAN's least direct gap is allowed: its Kane energy 2|p|²/m is 1.06 eV, as a mean over polarisations.", "Some polarisation reaches 1 per μm at 1.83 eV, and each has done so by 3.72 eV. But they don't all reach it at once until 7.46 eV.", "Up to 9 eV, the mean ε₂, smoothed by 0.1 eV, has peaks of 29 at 1.9 eV, 1.1 at 5.1 eV, 0.31 at 5.7 eV and 2.7 at 8.6 eV.", "Light of 589 nm lies above the direct gap, so the index there is the real part of a complex one, which we haven't tested and which can change fast with the wavelength. The mean index doesn't rise from 656 nm to 486, where it is 3.35 and 1.32, so it has no Abbe number.", "The mean indices, the absorption, its onsets and the efficiency are from n and k averaged over the three principal polarisations, whose permittivities are the eigenvalues of the complex tensor. The electronic permittivity is the mean of those eigenvalues in the static limit, and so needn't be the mean index squared. At 589 nm the three polarisations have indices of 1.37, 1.63 and 1.87, and coefficients 4πk/λ of 130, under 0.01 and 0.01 per μm. The onsets that are given for single polarisations are for linear ones, which needn't be these. Where the polarisations differ much, a real film or powder can be far from their mean, depending on its grains' size and orientation. For the first polarisation, ε₁ is negative, and a flat face would reflect 87% of the light, so the coefficient says how fast light dies away inside the crystal, and not how much of a beam is absorbed. Strong transitions at lower photon energies push at least one polarisation's ε₁ near or below zero there. Local fields and those transitions' lifetimes would move and weaken that resonance, so the values at this wavelength are only rough.", "Sunlight (AM1.5G) offers 19.0 mA/cm² above the band gap of 1.82 eV, of which a film 500 nm thick on a mirror, with no reflection at its front, absorbs 18.2. With only the radiative loss of a perfect absorber with that gap, a film's efficiency would be 25.5%. That is as uncertain as the absorption near the edge.", "At photon energies where a polarisation has a negative ε₁ and an ε₂ under 0.05, it reflects light and hardly absorbs it, so its k counts as zero in the absorption, the onsets and the efficiency.", "The shift exceeds the gap that it corrects, so the strength of the absorption near the edge is uncertain. Where that absorption is strong, the index is uncertain too, even at long wavelengths. In a magnet one shift for all transitions is crude, and those within an ion's own shell, which colour many such crystals, are missing. Local fields, which are strong in a molecule or a molecular ion, would lower the index most along its bonds, and can halve the birefringence, though they hardly changed a carbonate's.", "The remaining notes are on the crystal's structure and ground state.", "In r²SCAN, a gap as narrow as this crystal's is often half the real one, or less."]}, "run_times": {"this_property": ["HSE06 single point with band energies (22 atoms, 24 k-points, bands at 9 k-points, spin-polarised): 38 s on 16 vCPUs (AMD EPYC).", "r²SCAN single point with independent-particle optics (22 atoms, 288 k-points, 154 bands, k·p interpolation between the k-points, spin-polarised): 3.8 min on 16 vCPUs (Intel Xeon).", "r²SCAN single point with independent-particle optics (22 atoms, 288 k-points, 1 k-point for the optics, 26 empty bands, spin-polarised): 1.8 min on 16 vCPUs (Intel Xeon).", "Together these used 99 vCPU-minutes."]}}